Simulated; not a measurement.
{"formula": "CaSiP2", "space_group": "P4_12_12", "property": "orbital make-up of the electronic states", "method": {"name": "r²SCAN, with Löwdin's projections of the states", "program": "our DFT code", "known_error": "In our tests on 61 crystals, our DFT code and VASP agreed within 0.05 eV on a centre and 1 point on a share nine times in ten, but another choice of orbitals often changes a share by 10 to 60% of itself, and typically moves a centre by 0.1 eV, or by 0.3 for an early metal's d and 0.7 for a metal's p."}, "notes": ["Our DFT code projects the states on free atoms' orbitals, made orthogonal by Löwdin's method, and our own script averages over energy, so counts and shares are approximate.", "A shell's centre is the mean energy of the middle 80% of its filled states, over all its element's atoms, and its marks are the means around their 10% and 90% points. Its count includes its share of the bonds, so a formally empty shell has one too.", "Energies are from the valence-band top, and states are counted down to −17 eV. A shell may have gaps between its marks, so its centre is a mean and needn't be a level. Weight in a distant band can pull a mark far out, and the centre too.", "The shares of the highest filled and the lowest empty state are means over any states that are degenerate with them. Those within 0.3 eV can differ, since a flatter band nearby can outweigh that state.", "The rest of the states lies in shells that aren't named, such as most elements' outer s, or in no orbital, as between the atoms. Most metals' empty p shells aren't projected on, so their neighbours' counts and shares take in part of that weight.", "The empty d shell of Ca is projected on for the shares, and not for the counts.", "The d shell of Ca is wide enough to take in part of the neighbours' states, so its weight in the filled states can be too high.", "The remaining notes are on the crystal's structure and ground state.", "The gap in r²SCAN is typically 20 to 30% too narrow, by our tests."], "structure": {"cell": {"a": 7.185, "c": 26.24}, "sites": [["Ca", "8b", 0.1229, 0.1544, 0.0689], ["Ca", "8b", 0.1286, 0.3444, 0.6858], ["Si", "8b", 0.1148, 0.627, 0.7943], ["Si", "8b", 0.1157, 0.124, 0.8], ["P", "4a", 0.3653, 0.3653, 0], ["P", "4a", 0.8831, 0.8831, 0], ["P", "8b", 0.0668, 0.8688, 0.8482], ["P", "8b", 0.072, 0.3821, 0.8474], ["P", "8b", 0.1132, 0.6324, 0.4917]], "relaxed_in": "r²SCAN", "starting_structure": "a calculated one from the Materials Project"}, "values": {"filled_shells": {"Si 3p": {"electrons_per_atom": 2.5, "centre_eV": null, "lower_mark_eV": null, "upper_mark_eV": -2.1}, "P 3p": {"electrons_per_atom": 4.2, "centre_eV": -2.37, "lower_mark_eV": -5.7, "upper_mark_eV": -0.5}}, "shares_within_0.3_eV_of_the_valence_band_top_percent": {"P 3p": 84, "Ca 3d": 10, "Si 3p": 2, "the rest": 4}, "shares_within_0.3_eV_of_the_conduction_band_bottom_percent": {"Ca 3d": 38, "Si 3p": 24, "P 3p": 12, "the rest": 26}, "shares_of_the_highest_filled_state_percent": {"P 3p": 79, "Ca 3d": 16, "Si 3p": 2, "the rest": 3}, "shares_of_the_lowest_empty_state_percent": {"Ca 3d": 39, "Si 3p": 28, "P 3p": 10, "the rest": 23}}, "ground_state": {"method": "r²SCAN", "program": "our DFT code", "energy_above_hull_meV_per_atom": 14, "magnetic_order": "none"}, "notes_on_the_results": {"notes": ["Part of Si 3p lies far down, among the s bands, which pull its lower mark down to −10.6 eV, and can pull its centre too, which comes out at −5.44 eV, so neither is given as a value.", "The remaining notes are on the crystal's structure and ground state.", "An estimate puts this formula's other structure higher. It rests on a stored DFT result in our DFT code's r²SCAN+rVV10, shifted by a fit to the scale of our DFT code's r²SCAN. Only the shift depends on a structure that a learned potential relaxed."]}, "run_times": {"this_property": ["Our DFT code, r²SCAN single point with density of states, 2 runs (64 atoms, 48 k-points, 192-point k-mesh for the density of states): 6.2 to 7.8 min each on 16 vCPUs (AMD EPYC).", "Of these, the runs added for the analysis of the shells (methods run: r²SCAN) used 99 vCPU-minutes.", "Of these, the runs added for the analysis of the band edges (methods run: r²SCAN) used 2.1 vCPU-hours.", "A calculation may also rest on runs that weren't added for it."]}}